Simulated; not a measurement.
{"formula": "ZrVSi", "space_group": "P4/nmm", "property": "surface energy and work function", "of": {"face": "(1 0 1)", "termination": "half a plane of Si, with V at 0.80 Å beneath it as cut"}, "method": {"name": "r²SCAN on a slab", "program": "dft", "known_error": "In our r²SCAN tests on four faces of Fe and Ni, work functions were 0.25 to 1.0 eV too low, and Fe's mean surface energy matched measurement; other magnets' are untested."}, "notes": ["The slab was started in the crystal's magnetic order, and no other was tried at the face.", "The surface stress is rough: in our test on one face of a metal, it went from 0.8 to 1.9 N/m with the mesh and the thickness.", "The moments are sizes, for each element's outermost atoms, however deep those lie. Each is within a sphere whose radius is about 0.4 of its atom's shortest bond, so a change in that bond at the face changes the value by that alone.", "The cut leaves half of one plane on each side, and a face that ends in a whole plane can have very different values.", "The cut breaks 20.1 Zr–Si (2.73 to 2.87 Å), 13.4 Zr–Zr (3.30 to 3.68 Å), 6.7 V–Si (2.55 Å), 6.7 V–V (2.60 Å) and 6.7 Zr–V (3.18 Å) bonds per nm², for the two new faces together.", "The slab is bare and stoichiometric. A learned potential (PET-OMat) chose its cut and starting positions, from which r²SCAN relaxed it. A reconstruction may have been missed, and no other thickness was tried."], "caution": "The crystal's structure or ground state is in some doubt; see the notes after the results.", "structure": {"origin_choice": 2, "cell": {"a": 3.678, "c": 7.233}, "sites": [["Zr", "2c", 0.25, 0.25, 0.3591], ["V", "2a", 0.75, 0.25, 0], ["Si", "2c", 0.25, 0.25, 0.756]], "relaxed_in": "r²SCAN", "starting_structure": "a measured one from the Crystallography Open Database", "slab": {"atoms": 48, "thickness_A": 13.1, "surface_cell": {"a": 3.68, "b": 16.23, "gamma": 90.0}}}, "values": {"surface_energy_J_per_m2": 2.64, "work_function_eV": 4.6, "tensile_surface_stress_averaged_over_directions_N_per_m": 1.6, "outer_atoms_move_out_from_slab_middle_A": {"Si": -0.12}, "moment_within_spheres_of_topmost_atoms_μB": {"V": 1.34}, "their_moment_within_spheres_in_the_crystal_μB": {"V": 0.33}}, "ground_state": {"method": "r²SCAN", "program": "dft", "energy_above_hull_meV_per_atom": 0, "magnetic_order": "antiferromagnetic", "kind_of_order_is_decided_in_this_method": false}, "notes_on_the_results": {"notes": ["Another cut of this face gives 2.68 J/m², as the mean of its two sides.", "Another cut of this face gives 2.74 J/m², as the mean of its two sides.", "The remaining notes are on the crystal's structure and ground state.", "The magnetic order is undecided, since the lowest states are too close to rank with confidence. Only some starts reach its moments, and DFT often gives such a metal moments that the real one lacks, so this one's may not be real."]}, "run_times": {"this_property": ["The learned potential PET-OMat, first guess at the structure, which DFT may not use (12 atoms): 7 s on 4 vCPUs (AMD EPYC).", "The learned potential PET-OMat, screening and relaxations of candidate slabs, 3 runs (at most 96 atoms): from 35 s (1 face) to 2.2 min (12 faces) on 16 vCPUs (AMD EPYC), summing to 3.6 min.", "r²SCAN relaxation in a fixed cell, 6 runs (spin-polarised, cell with vacuum): from 40 s (12 atoms, 100 k-points, 5 steps) to 6.9 min (48 atoms, 30 k-points, 6 steps) on 16 vCPUs (AMD EPYC), summing to 19 min.", "r²SCAN single point, 3 runs (12 atoms): from 23 s (225 k-points, cell with vacuum) to 2.5 min (1,200 k-points, spin-polarised) on 4 vCPUs, summing to 3.6 min.", "r²SCAN single point, 6 runs: from 17 s (12 atoms, 1,125 k-points) to 6.7 min (48 atoms, 60 k-points, spin-polarised, cell with vacuum) on 16 vCPUs, summing to 15 min.", "Together these used 10 vCPU-hours.", "These runs were for 5 cuts of its faces together."]}}